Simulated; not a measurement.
{"formula": "CsHgZnF6", "space_group": "Imma", "property": "electric field gradients and quadrupole couplings", "method": {"name": "r²SCAN", "program": "dft", "known_error": "These runs use the DFT code's usual PAW data, as the ground state did."}, "notes": ["The gradients are for atoms at rest. Vzz is the tensor's principal value of largest size. A coupling is the size of eQVzz/h, for the isotope's tabulated quadrupole moment Q (Stone, IAEA, INDC(NDS)-0833, 2021). A site's number counts its element's sites in the structure's order.", "Spin–orbit coupling is left out, which can move the gradients at and beside Hg. In our tests it moved some heavy elements' by next to nothing, and Bi's in Bi₂Se₃ by over half.", "We haven't compared a gradient at Hg with measurement, so the known error doesn't cover it.", "The gradients are those of the magnetic state, whose order, uneven filling of the orbitals or slight distortion can give a site a gradient or an asymmetry that the structure's symmetry forbids. Where it makes a site's atoms differ, the largest is given. An NQR line leaves out the hyperfine field of that order, which would split it.", "The remaining notes are on the crystal's structure and ground state.", "Without a U, r²SCAN can turn an insulating oxide or halide with moments into a metal.", "r²SCAN can give a metal moments that are too large, or that the real one lacks, and can choose the wrong order."], "caution": "Some of these results are doubtful; see the notes after them.", "values": {"sites": {"Cs": {"Vzz_1e21_V_per_m2": -1.78, "asymmetry": 0.3, "isotope": "133Cs", "quadrupole_coupling_size_MHz": 0.148, "highest_NQR_line_MHz": 0.031}, "Hg": {"Vzz_1e21_V_per_m2": -6.33, "asymmetry": 0.9, "Vzz_axis": "along a", "isotope": "201Hg", "quadrupole_coupling_size_MHz": 59.3, "highest_NQR_line_MHz": 33.4}, "Zn": {"Vzz_1e21_V_per_m2": -1.06, "asymmetry": 0.9, "isotope": "67Zn", "quadrupole_coupling_size_MHz": 3.14, "highest_NQR_line_MHz": 0.844}, "F1": {"Vzz_1e21_V_per_m2": 14.0, "asymmetry": 0.11}, "F2": {"Vzz_1e21_V_per_m2": 14.2, "asymmetry": 0.35}, "F3": {"Vzz_1e21_V_per_m2": 14.5, "asymmetry": 0.28}}}, "structure": {"cell": {"a": 7.533, "b": 7.9, "c": 10.608}, "sites": [["Cs", "4e", 0, 0.25, 0.595], ["Hg", "4a", 0, 0, 0], ["Zn", "4c", 0.25, 0.25, 0.25], ["F", "4e", 0, 0.25, 0.2894], ["F", "4e", 0, 0.25, 0.9005], ["F", "16j", 0.2236, 0.0712, 0.1196]], "relaxed_in": "r²SCAN", "starting_structure": "a calculated one from the Alexandria database"}, "ground_state": {"method": "r²SCAN", "program": "dft", "energy_above_hull_meV_per_atom": 18, "magnetic_order": "ferromagnetic", "kind_of_order_is_decided_in_this_method": false}, "notes_on_the_results": {"notes": ["At Cs, Zn, F1, F2 and F3, a coarser mesh of k-points may change the gradient by up to a quarter, or by 0.04 × 10²¹ V/m² where it is small.", "Where the asymmetry is near 1, Vzz's sign and axis say little.", "The remaining notes are on the crystal's structure and ground state.", "The magnetic order is undecided, since the lowest states are too close to rank with confidence."]}, "run_times": {"this_property": ["r²SCAN single point with electric field gradients (18 atoms, 576 k-points, spin-polarised): 40 s on 16 vCPUs (Intel Xeon).", "r²SCAN single point with electric field gradients on a coarser k-mesh as a check (18 atoms, 300 k-points, spin-polarised): 2.1 min on 4 vCPUs (Intel Xeon).", "Together these used 19 vCPU-minutes."]}}